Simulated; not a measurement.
{"formula": "Ca2CuAg3", "space_group": "Fmmm", "property": "electric field gradients and quadrupole couplings", "method": {"name": "r²SCAN", "program": "dft", "known_error": "In our tests on 74 crystals, 83 quadrupole couplings of various elements lay typically 10% from the measured ones, and within 25% four times in five, though small ones can be far off."}, "notes": ["The gradients are for atoms at rest. Vzz is the tensor's principal value of largest size. A coupling is the size of eQVzz/h, for the isotope's tabulated quadrupole moment Q (Stone, IAEA, INDC(NDS)-0833, 2021). A site's number counts its element's sites in the structure's order."], "caution": "Some of these results are doubtful; see the notes after them.", "values": {"sites": {"Ca1": {"Vzz_1e21_V_per_m2": -0.6, "asymmetry": 0.11, "isotope": "43Ca", "quadrupole_coupling_size_MHz": 0.593, "highest_NQR_line_MHz": 0.127}, "Ca2": {"Vzz_1e21_V_per_m2": -0.46, "asymmetry": 0.16, "isotope": "43Ca", "quadrupole_coupling_size_MHz": 0.456, "highest_NQR_line_MHz": 0.097}, "Cu": {"Vzz_1e21_V_per_m2": 3.5, "asymmetry": 0.0, "Vzz_axis": "along a", "isotope": "63Cu", "quadrupole_coupling_size_MHz": 18.6, "highest_NQR_line_MHz": 9.3}, "Ag1": {"Vzz_1e21_V_per_m2": 7.68, "asymmetry": 0.1}, "Ag2": {"Vzz_1e21_V_per_m2": 7.81, "asymmetry": 0.1}}}, "structure": {"cell": {"a": 7.389, "b": 9.172, "c": 15.864}, "sites": [["Ca", "8f", 0.25, 0.25, 0.25], ["Ca", "8g", 0.2504, 0, 0], ["Cu", "8i", 0, 0, 0.1664], ["Ag", "8i", 0, 0, 0.3281], ["Ag", "16m", 0, 0.2421, 0.086]], "relaxed_in": "r²SCAN", "starting_structure": "a calculated one from the Alexandria database"}, "ground_state": {"method": "r²SCAN", "program": "dft", "energy_above_hull_meV_per_atom": 62, "magnetic_order": "none"}, "notes_on_the_results": {"notes": ["By Löwdin's projections, Cu's d orbitals hold 9.83 electrons, and dxy + dx²−y² − (dxz + dyz)/2 − dz² is −0.02, with z along the axis of Vzz. These counts move charge from anions to cations, so they compare only between sites with like neighbours, and to about 0.03 electron. A positive imbalance makes Vzz more positive, but uneven p orbitals, which aren't counted, often outweigh it.", "At Ca1, Ca2, Ag1 and Ag2, a coarser mesh of k-points may change the gradient by up to a quarter, or by 0.04 × 10²¹ V/m² where it is small."]}, "run_times": {"this_property": ["r²SCAN single point with electric field gradients (12 atoms, 720 k-points): 21 s on 16 vCPUs (Intel Xeon).", "r²SCAN single point with electric field gradients (12 atoms, 320 k-points): 50 s on 4 vCPUs (Intel Xeon).", "r²SCAN single point (12 atoms, 320 k-points): 60 s on 4 vCPUs (Intel Xeon).", "Together these used 13 vCPU-minutes."]}}